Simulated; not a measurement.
{"formula": "Ca2Ge", "space_group": "Pnma", "property": "an insulator's quasiparticle gap, as photoemission measures it", "method": {"name": "a repeat of G₀W₀, starting from the crystal as relaxed in r²SCAN", "program": "VASP 6.6.1", "settings": {"start": "r²SCAN"}, "as_run": ["G₀W₀ was repeated only on a coarser k-mesh and with the smaller bases, with no estimate of the repeat's own error. The corrections for finer meshes and for the largest basis are our DFT code's in both results, and are unchecked."], "by_quantity": ["band gap, least direct gap: G₀W₀ from r²SCAN"], "the_first_calculation_in_general": "One step of many-body perturbation theory corrects a starting functional's band edges for screened exchange and correlation. Excitons, phonons and spin–orbit coupling, which usually lower absorption edges, are left out. Started from r²SCAN it averaged 0.1 eV above 24 simple solids' measured gaps, and started from HSE06 0.3, scattering by 0.2. From r²SCAN, shallow filled d levels left gaps too narrow, by 1.4 eV in CuCl and 0.5 in ZnO, probably partly because our basis is incomplete. Our DFT code calculates the quasiparticle levels. Our own scripts extrapolate them in plane waves and k-points, interpolate the corrections onto the crystal's denser bands, and for heavy atoms may estimate spin–orbit coupling from its effect in r²SCAN.", "caveats": ["This is the usual orthorhombic Ca₂Ge. A hexagonal structure has also been reported, whose bonds are implausible."]}, "notes": ["VASP repeated G₀W₀ from r²SCAN on the ground state's structure, with its own PAW files, on 2 k-points. VASP also repeated the runs that extrapolate the basis, up to a cutoff of 165 eV in the screening, on a coarse mesh. The corrections for finer meshes and higher cutoffs are our DFT code's."], "caution": "Some of these results are doubtful; see the notes after them.", "values": {"band_gap_by_G₀W₀_from_r²SCAN_in_eV": 1.05, "least_direct_gap_by_G₀W₀_from_r²SCAN_in_eV": 1.05, "excess_of_the_least_direct_gap_over_the_band_gap_by_G₀W₀_from_r²SCAN_in_eV": 0}, "structure": {"cell": {"a": 7.654, "b": 4.832, "c": 9.015}, "sites": [["Ca", "4c", 0.0188, 0.25, 0.1768], ["Ca", "4c", 0.1531, 0.25, 0.5757], ["Ge", "4c", 0.2536, 0.25, 0.8966]], "relaxed_in": "r²SCAN", "starting_structure": "a calculated one from the Materials Project"}, "notes_on_the_results": {"notes": ["Band gap by G₀W₀: 1.05 eV with VASP's runs in place of those of our DFT code, against 0.95 from our DFT code alone.", "G₀W₀ was repeated only on a coarser k-mesh and with the smaller bases, with no estimate of the repeat's own error. The corrections for finer meshes and for the largest basis are our DFT code's in both results, and are unchecked."]}, "run_times": {"this_calculation": ["VASP, G₀W₀@r²SCAN quasiparticle energies with their ground state, 2 runs (12 atoms, 2 k-points): 12 min (848 bands, 100 eV screening cutoff) and 13 min (896 bands, 105 eV screening cutoff) on 16 vCPUs (Intel Xeon).", "VASP, G₀W₀@r²SCAN quasiparticle energies with their ground state (12 atoms, 2 k-points, 1,680 bands, 165 eV screening cutoff): 7.5 min on 60 vCPUs (Intel Xeon).", "Together these used 14 vCPU-hours."]}}